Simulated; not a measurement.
{"formula": "RhAg2Zn3", "space_group": "Cmmm", "property": "plasma frequency and Fermi velocity", "method": {"name": "r²SCAN", "program": "The DFT code and BoltzTraP2 26.3.1", "known_error": "In our tests on 28 metals, its plasma frequencies missed the measured ones by 13% in the median and were mostly too high, most of all in the magnets Fe and FeSn, at 1.7 and 2.6 times the measured."}, "notes": ["BoltzTraP2 interpolated the bands from 1320 irreducible k-points. The sums over the Fermi surface are at 300 K, without spin–orbit coupling. The plasma frequency is Drude's, unscreened. All electrons are taken to have one mean free path λ, which isn't calculated. Correlations that make electrons heavier are left out."], "values": {"plasma_frequency_eV": 5.95, "rms_fermi_velocity_1e5_m_per_s": 8.67, "resistivity_times_mean_free_path_1e-16_ohm_m2": 13.1, "lowest_plasma_frequency_eV": 5.32, "highest_plasma_frequency_eV": 7.01, "resistivity_times_mean_free_path_along_best_axis_1e-16_ohm_m2": 9.96, "resistivity_times_mean_free_path_along_worst_axis_1e-16_ohm_m2": 16.2}, "structure": {"cell": {"a": 4.093, "b": 12.304, "c": 7.047}, "sites": [["Rh", "4i", 0, 0.3378, 0], ["Ag", "2a", 0, 0, 0], ["Ag", "2d", 0, 0, 0.5], ["Ag", "4j", 0, 0.3353, 0.5], ["Zn", "4l", 0, 0.5, 0.2389], ["Zn", "8n", 0, 0.1736, 0.2299]], "relaxed_in": "r²SCAN", "starting_structure": "a calculated one from the Alexandria database"}, "ground_state": {"method": "r²SCAN", "program": "dft", "energy_above_hull_meV_per_atom": 67, "magnetic_order": "none"}, "notes_on_the_results": {"notes": ["The plasma frequency is 7.01 eV along c, 5.37 along b and 5.32 along a, with a root mean square of 5.95. On their own k-mesh, these sums have 0.27 states per eV and atom at the Fermi level.", "The resistivity times λ is 9.96 × 10⁻¹⁶ Ω m² along c, 15.1 along a and 16.2 along b, with a harmonic mean of 13.1."]}, "run_times": {"this_property": ["r²SCAN single point with band energies, 8 runs (12 atoms, 240 k-points): from 9 s (bands at 88 k-points) to 36 s (bands at 660 k-points) on 16 vCPUs, summing to 2.7 min.", "BoltzTraP2, band interpolation and Boltzmann transport, 4 runs (12 atoms, 8 bands): from 9 s (192 irreducible k-points) to 16 s (1,320 irreducible k-points) on 4 vCPUs (AMD EPYC), summing to 51 s.", "Together these used 46 vCPU-minutes."]}}